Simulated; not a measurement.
{"series": "Guests making the same hops into vacancies of amorphous Ni₅₀Zr₅₀, in which only the guest changes", "guest": "Zn", "host": "amorphous Ni₅₀Zr₅₀", "what": "One Zn atom on a site of Ni or Zr, hopping into a vacancy of that site's element beside it. A real glass needn't diffuse by vacancies, which can close up, above all when it's warm.", "method": "Plane-wave PAW DFT in our DFT code, in neutral cells at the host's own lattice, with a Gaussian smearing of 0.1 eV and no vibrational terms. r²SCAN relaxed the atoms to about 0.025 eV/Å, and ran climbing-image elastic bands to 0.06, at the one k-point (¼, ¼, ¼) and without the program's default test that a top has only one unstable direction. Its energies are single points with a search for lower electronic states, on a shifted 2×2×2 mesh, with a smooth cutoff centred on 510 eV, and are extrapolated to no smearing. PBEsol and RPBE have the same structures, scaled to the host's volume in that functional, with no relaxation or search of their own, so a very low barrier can come out negative. They start from r²SCAN's state, or for a foreign guest from V to Ni afresh, with a moment on it.", "search": "The learned potential PET-MAD-S 1.6 tried 96 random vacancies, each with up to three of its nearest like atoms. 54 stayed open at both ends of a hop with a barrier, and each took its easiest such hop. r²SCAN ran 12 of them for the host's own atom, and these are among those that it confirmed. So they aren't a fair sample of all its sites, and probably favour that atom over a guest. A guest starts from that atom's band. The potential also relaxed three bowed paths for it, and r²SCAN ran the lowest that went another way, if that was about as low. Other neighbours' hops, and the vacancy's way back round the guest, weren't tried.", "definitions": "The substitution energy is that of exchanging a host atom for the guest, with both elements as reservoirs. It and the binding count from any lower state to which the host relaxed once its atom was put back (host_settled_by_eV). A vacancy's formation energy is against its own element too. The binding is positive where the guest makes the vacancy cheaper to form. The barrier is the path's top over its start. The activation over the host's own atom is the guest's barrier, less that atom's on the same hop and less the binding. An element's reference is its crystal, relaxed in each functional: hexagonal close-packed Zn; face-centred cubic Ni (μB an atom: 0.7 in r²SCAN, 0.6 in PBEsol, 0.7 in RPBE); hexagonal close-packed Zr. A rate is (kT/h) exp(−barrier/kT), with that prefactor assumed, for a guest that is already at the start. It ignores the hop back, and so is no rate of diffusion. Neighbours lie within 0.45 Å of the sum of the two covalent radii. Charges and volumes are Bader's, and are null where the program warned of unstable basins at or beside the guest, and for Be, whose charges proved erratic. Moments are Hirshfeld's, and in a host that is otherwise no magnet a small one on the cell alone may be an artefact. atoms_near lists those within 3.6 Å of the guest, by their x, y and z from it in Å. band is at the one k-point, and gives each image's distance of the guest from its start in Å, and its energy in eV. Of the other bands, an unfinished one was usually stopped as too high, so its top is no saddle, and one to no well ends under 0.05 eV below its top. band's_warnings are the program's own codes. estimated_change_at_a_relaxed_volume_eV comes from the pressures and the bulk modulus, and isn't included in any value.", "lab_check": "This missed its check. In 14 cases in glasses of metals alone, changes between guests in the main method's mean activation over the host's own atom were set against those in measured activation energies of diffusion (Hahn et al., 1987; Dörner and Mehrer, 1991; Sharma et al., 1994; Faupel et al., 2003). They were off by a mean of 0.28 eV, or 99% of their measured size, and 3 of the 6 over 0.3 eV had the right sign. No barrier, binding, substitution energy or vacancy's energy was checked by itself.", "known_errors": "Sites differ, and one guest's barriers in one host scatter by a median 60% of their mean. A missed path leaves a barrier too high. Twice as many bowed paths from another seed moved 48 barriers by a mean of 0.000 eV (0.0% of their mean size). Going from the one k-point to the mesh moved 1309 barriers of voids and vacancies by a mean of 0.05 eV (5% of their mean size), and a 3×3×3 mesh then moved 16 voids' barriers by a mean of 0.02 eV (1% of their mean size). VASP's r²SCAN, on the same structures, differed from 23 barriers by a mean of 0.005 eV (0.5% of their mean size). The test of a top's order left 13 voids' barriers unchanged, 12 of them in metallic glasses. Three more, in trial cells of nitrides, gave no comparison, as the repeat found a lower start. No larger cell was tried.", "the_host": {"cells": "3 periodic cells with no surface, chosen from four or five for a low energy and no strong Bragg peak, though so small a cell can be partly ordered or demixed. Learned potentials quenched them from the melt (NEP89, under 1 GPa, at about 1, 20 and 30 K/ps). The learned PET-MAD-S 1.6 annealed each briefly and kept whichever of 380 or more local disturbances, swaps of unlike atoms among them, lowered it, and r²SCAN relaxed it to about zero stress. Such a glass can still settle further, and a deposited film can be more porous, less pure or crystalline.", "atoms_in_a_cell": {"Ni": 50, "Zr": 50}, "in_r²SCAN_without_spin": {"density_g_cm3": 7.52, "one_cell's_rough_bulk_modulus_GPa": 140, "states_at_the_Fermi_level_per_eV_and_atom": 0.84, "mean_Bader_charges_e": {"Ni": -1.28, "Zr": 1.28}}}, "over_the_hops": {"on_Ni_sites": {"substitution_energy_eV": {"count": 2, "mean": {"r²SCAN": 0.63, "PBEsol": 0.69, "RPBE": 0.73}, "r²SCAN's_range": [0.56, 0.7], "r²SCAN's_standard_error": 0.07, "methods'_agreement_beyond_0.05_eV": {"on_each_member's_sign": {"agree": 2, "disagree": 0}, "on_each_pair's_order": {"agree": 1, "disagree": 0}}}, "binding_to_the_vacancy_eV": {"count": 1, "mean": {"r²SCAN": -0.01, "PBEsol": -0.03, "RPBE": -0.03}, "methods'_agreement_beyond_0.05_eV": {"on_each_member's_sign": {"agree": 0, "disagree": 0, "too_close_to_tell": 1}}}, "barrier_eV": {"count": 1, "mean": {"r²SCAN": 0.54, "PBEsol": 0.52, "RPBE": 0.49}, "methods'_agreement_beyond_0.05_eV": {"on_each_member's_sign": {"agree": 1, "disagree": 0}}}, "activation_over_the_host's_own_atom_eV": {"count": 1, "mean": {"r²SCAN": -0.05, "PBEsol": -0.04, "RPBE": -0.05}, "methods'_agreement_beyond_0.05_eV": {"on_each_member's_sign": {"agree": 0, "disagree": 0, "too_close_to_tell": 1}}}}, "on_Zr_sites": {"substitution_energy_eV": {"count": 2, "mean": {"r²SCAN": -0.03, "PBEsol": 0.02, "RPBE": 0.02}, "r²SCAN's_range": [-0.13, 0.07], "r²SCAN's_standard_error": 0.1, "methods'_agreement_beyond_0.05_eV": {"on_each_member's_sign": {"agree": 2, "disagree": 0}, "on_each_pair's_order": {"agree": 1, "disagree": 0}}}, "binding_to_the_vacancy_eV": {"count": 1, "mean": {"r²SCAN": -0.15, "PBEsol": -0.15, "RPBE": -0.1}, "methods'_agreement_beyond_0.05_eV": {"on_each_member's_sign": {"agree": 1, "disagree": 0}}}, "barrier_eV": {"count": 1, "mean": {"r²SCAN": 0.26, "PBEsol": 0.3, "RPBE": 0.31}, "methods'_agreement_beyond_0.05_eV": {"on_each_member's_sign": {"agree": 1, "disagree": 0}}}, "activation_over_the_host's_own_atom_eV": {"count": 1, "mean": {"r²SCAN": 0.27, "PBEsol": 0.24, "RPBE": 0.26}, "methods'_agreement_beyond_0.05_eV": {"on_each_member's_sign": {"agree": 1, "disagree": 0}}}}}, "hops": [{"hop": 1, "cell": 1, "between_sites_of": "Ni", "no_barrier": "The guest hardly rests at its start, as its path rises by under 0.05 eV, on the band or in the single points.", "no_binding": "The pair falls from its start with hardly any barrier, so that is no resting place.", "substitution_energy_eV": {"r²SCAN": 0.56, "PBEsol": 0.63, "RPBE": 0.67}, "barrier_of_the_host's_own_atom_eV": {"r²SCAN": 0.18, "PBEsol": 0.24, "RPBE": 0.22}, "vacancy's_formation_energy_with_no_guest_eV": {"r²SCAN": 1.71, "PBEsol": 1.78, "RPBE": 1.68}, "in_r²SCAN": {"with_no_vacancy": {"distance_from_the_site_Å": 0.1, "neighbours": {"Ni": {"count": 2, "shortest_Å": 2.42, "mean_Å": 2.48}, "Zr": {"count": 8, "shortest_Å": 2.68, "mean_Å": 2.96}}, "charge_e": -1.0, "volume_Å³": 19.2, "moment_μB": 0.0}, "at_the_start": {"neighbours": {"Ni": {"count": 1, "shortest_Å": 2.6, "mean_Å": 2.6}, "Zr": {"count": 7, "shortest_Å": 2.73, "mean_Å": 2.86}}, "charge_e": -1.28, "volume_Å³": 22.9, "moment_μB": 0.0, "atoms_near": "Ni -1.52 -1.76 1.14; Zr -1.74 -1.48 -1.50; Zr -1.15 0.41 2.47; Zr 2.59 -0.27 0.93; Zr 1.06 -2.58 -0.51; Zr 1.02 2.62 0.43; Zr -0.62 1.57 -2.37; Zr 2.15 -0.07 -2.33; Zr 0.63 -2.26 2.56"}}}, {"hop": 2, "cell": 1, "between_sites_of": "Zr", "no_barrier": "The guest hardly rests at its start, as its path rises by under 0.05 eV, on the band or in the single points.", "no_binding": "The pair falls from its start with hardly any barrier, so that is no resting place.", "substitution_energy_eV": {"r²SCAN": 0.07, "PBEsol": 0.1, "RPBE": 0.1}, "barrier_of_the_host's_own_atom_eV": {"r²SCAN": 0.15, "PBEsol": 0.15, "RPBE": 0.18}, "vacancy's_formation_energy_with_no_guest_eV": {"r²SCAN": 2.95, "PBEsol": 3.17, "RPBE": 2.8}, "in_r²SCAN": {"with_no_vacancy": {"distance_from_the_site_Å": 0.2, "neighbours": {"Ni": {"count": 4, "shortest_Å": 2.47, "mean_Å": 2.55}, "Zr": {"count": 7, "shortest_Å": 2.98, "mean_Å": 3.12}}, "charge_e": -0.23, "volume_Å³": 16.4, "moment_μB": 0.0}, "at_the_start": {"neighbours": {"Ni": {"count": 4, "shortest_Å": 2.45, "mean_Å": 2.58}, "Zr": {"count": 6, "shortest_Å": 2.88, "mean_Å": 3.1}}, "charge_e": -0.18, "volume_Å³": 17.5, "moment_μB": 0.0, "atoms_near": "Ni 2.19 0.46 1.00; Ni -2.50 0.08 -0.30; Ni 1.10 2.26 -0.61; Ni 0.88 -1.91 -1.80; Zr -1.63 -1.89 -1.44; Zr -1.56 2.51 -0.35; Ni -0.10 -3.02 0.50; Zr 2.53 0.26 -1.77; Zr 2.30 -2.08 0.51; Zr -1.92 -1.81 1.72; Zr 0.77 -0.17 3.24; Zr 0.94 2.76 1.89; Ni -1.68 2.11 2.22"}}}, {"hop": 3, "cell": 2, "between_sites_of": "Zr", "barrier_eV": {"r²SCAN": 0.26, "PBEsol": 0.3, "RPBE": 0.31}, "end_over_start_eV": {"r²SCAN": -0.21, "PBEsol": -0.14, "RPBE": -0.09}, "substitution_energy_eV": {"r²SCAN": -0.13, "PBEsol": -0.06, "RPBE": -0.06}, "binding_to_the_vacancy_eV": {"r²SCAN": -0.15, "PBEsol": -0.15, "RPBE": -0.1}, "activation_over_the_host's_own_atom_eV": {"r²SCAN": 0.27, "PBEsol": 0.24, "RPBE": 0.26}, "barrier_of_the_host's_own_atom_eV": {"r²SCAN": 0.14, "PBEsol": 0.2, "RPBE": 0.16}, "vacancy's_formation_energy_with_no_guest_eV": {"r²SCAN": 1.67, "PBEsol": 1.68, "RPBE": 1.5}, "log10_of_the_hop's_rate_per_s": {"100 °C": {"r²SCAN": 9.4, "PBEsol": 8.9, "RPBE": 8.7, "spread": 0.7}, "400 °C": {"r²SCAN": 11.2, "PBEsol": 10.9, "RPBE": 10.8, "spread": 0.4}}, "in_r²SCAN": {"with_no_vacancy": {"distance_from_the_site_Å": 0.1, "neighbours": {"Ni": {"count": 6, "shortest_Å": 2.54, "mean_Å": 2.66}, "Zr": {"count": 6, "shortest_Å": 2.81, "mean_Å": 2.98}}, "charge_e": -0.34, "volume_Å³": 15.6, "moment_μB": 0.0}, "at_the_start": {"neighbours": {"Ni": {"count": 5, "shortest_Å": 2.41, "mean_Å": 2.62}, "Zr": {"count": 5, "shortest_Å": 2.74, "mean_Å": 2.93}}, "charge_e": -0.32, "volume_Å³": 16.0, "moment_μB": 0.0, "atoms_near": "Ni 0.87 -1.79 1.36; Ni 0.43 1.94 -1.73; Ni 2.40 0.60 -0.97; Ni -1.35 -2.26 -0.59; Ni 2.11 0.41 1.63; Zr 0.79 2.42 1.01; Zr -1.56 -0.02 -2.42; Zr -2.74 -0.56 0.77; Zr 1.09 -2.18 -1.59; Ni -1.67 1.52 2.08; Zr -2.10 2.42 -0.30; Ni 1.06 -0.08 -3.20"}, "at_the_top": {"neighbours": {"Ni": {"count": 4, "shortest_Å": 2.3, "mean_Å": 2.52}, "Zr": {"count": 4, "shortest_Å": 2.75, "mean_Å": 3.05}}, "charge_e": -0.18, "volume_Å³": 16.9, "moment_μB": 0.0, "atoms_near": "Ni 1.37 -1.83 0.25; Ni -1.47 1.75 0.99; Ni 2.44 0.53 0.48; Zr -2.71 -0.27 -0.41; Ni -1.10 -1.93 -1.64; Zr 1.14 2.53 -0.26; Zr -0.84 0.42 -3.09; Zr 0.05 1.63 3.00; Ni 0.14 -2.35 2.49; Ni 2.66 0.62 -2.12; Zr 1.41 -1.91 -2.55; Zr -1.87 2.74 -1.33"}, "moving_most_across_the_top": "the guest", "at_the_end": {"neighbours": {"Ni": {"count": 4, "shortest_Å": 2.39, "mean_Å": 2.44}, "Zr": {"count": 6, "shortest_Å": 2.87, "mean_Å": 3.08}}, "charge_e": -0.31, "volume_Å³": 16.6, "moment_μB": 0.0}, "jump_Å": 2.73, "neighbours_left_behind": 7, "other_atoms_that_moved_over_1_Å": [], "band": [[0.0, 0.0], [0.3, 0.07], [0.8, 0.24], [1.2, 0.28], [1.6, 0.19], [2.2, -0.04], [2.5, -0.15], [2.7, -0.18]], "moved_with_spin": false, "rise_in_the_cell's_pressure_from_start_to_top_GPa": 0.28, "estimated_change_at_a_relaxed_volume_eV": {"barrier": 0.04}}}, {"hop": 4, "cell": 3, "between_sites_of": "Ni", "barrier_eV": {"r²SCAN": 0.54, "PBEsol": 0.52, "RPBE": 0.49}, "end_over_start_eV": {"r²SCAN": -0.1, "PBEsol": 0.02, "RPBE": 0.0}, "substitution_energy_eV": {"r²SCAN": 0.7, "PBEsol": 0.76, "RPBE": 0.79}, "binding_to_the_vacancy_eV": {"r²SCAN": -0.01, "PBEsol": -0.03, "RPBE": -0.03}, "activation_over_the_host's_own_atom_eV": {"r²SCAN": -0.05, "PBEsol": -0.04, "RPBE": -0.05}, "barrier_of_the_host's_own_atom_eV": {"r²SCAN": 0.6, "PBEsol": 0.59, "RPBE": 0.57}, "vacancy's_formation_energy_with_no_guest_eV": {"r²SCAN": 1.24, "PBEsol": 1.26, "RPBE": 1.25}, "log10_of_the_hop's_rate_per_s": {"100 °C": {"r²SCAN": 5.5, "PBEsol": 5.9, "RPBE": 6.3, "spread": 0.8}, "400 °C": {"r²SCAN": 9.1, "PBEsol": 9.3, "RPBE": 9.5, "spread": 0.4}}, "in_r²SCAN": {"with_no_vacancy": {"distance_from_the_site_Å": 0.1, "neighbours": {"Ni": {"count": 2, "shortest_Å": 2.69, "mean_Å": 2.76}, "Zr": {"count": 8, "shortest_Å": 2.66, "mean_Å": 2.84}}, "charge_e": -1.27, "volume_Å³": 19.9, "moment_μB": 0.0}, "at_the_start": {"neighbours": {"Ni": {"count": 1, "shortest_Å": 2.7, "mean_Å": 2.7}, "Zr": {"count": 8, "shortest_Å": 2.63, "mean_Å": 2.81}}, "charge_e": -1.47, "volume_Å³": 21.4, "moment_μB": 0.0, "atoms_near": "Zr 2.04 1.23 -1.11; Ni 0.50 2.42 1.09; Zr -1.71 1.25 1.69; Zr 0.75 -2.49 -0.81; Zr -2.54 -1.01 -0.56; Zr 1.85 0.44 2.10; Zr -0.91 2.28 -1.52; Zr -0.83 -1.98 1.94; Zr 0.05 -0.32 -3.04"}, "at_the_top": {"neighbours": {"Zr": {"count": 8, "shortest_Å": 2.67, "mean_Å": 2.97}}, "charge_e": -1.24, "volume_Å³": 22.8, "moment_μB": 0.0, "atoms_near": "Zr 0.71 2.54 0.40; Zr 0.42 -1.06 2.47; Zr -0.89 -1.09 -2.36; Zr -2.63 -1.05 0.43; Zr 2.46 -0.24 -1.53; Ni 2.61 0.30 1.40; Zr -0.51 -3.21 0.12; Ni 0.83 1.54 2.76; Zr -2.67 1.92 -0.10; Zr 0.45 2.08 -2.56"}, "moving_most_across_the_top": "the guest", "at_the_end": {"neighbours": {"Ni": {"count": 2, "shortest_Å": 2.8, "mean_Å": 2.83}, "Zr": {"count": 7, "shortest_Å": 2.74, "mean_Å": 2.88}}, "charge_e": -1.08, "volume_Å³": 20.5, "moment_μB": 0.0}, "jump_Å": 3.47, "neighbours_left_behind": 6, "other_atoms_that_moved_over_1_Å": [], "band": [[0.0, 0.0], [0.2, 0.05], [0.8, 0.22], [1.4, 0.32], [1.9, 0.47], [2.4, 0.53], [2.8, 0.43], [3.2, 0.19], [3.4, 0.13], [3.5, 0.07]], "moved_with_spin": false, "rise_in_the_cell's_pressure_from_start_to_top_GPa": 0.1, "estimated_change_at_a_relaxed_volume_eV": {"barrier": 0.0}}}], "run_times": ["r²SCAN relaxations and elastic bands in our DFT code, for a hop into a vacancy, 3 runs (99 atoms): 35 to 52 s each on one H200.", "searches for lower electronic states, and single points in r²SCAN, PBEsol and RPBE, in our DFT code, 7 runs (99 to 100 atoms): 38 to 144 s each on one H200.", "a search for paths on the learned potential PET-MAD-S 1.6, 4 runs (99 atoms): 185 to 739 s each on 4 vCPUs (Intel Xeon).", "r²SCAN relaxations and elastic bands in our DFT code, for a hop into a vacancy, 5 runs (99 atoms): 28 to 167 s each on one H100.", "searches for lower electronic states, and single points in r²SCAN, PBEsol and RPBE, in our DFT code, 8 runs (99 to 100 atoms): 41 to 154 s each on one H100.", "r²SCAN relaxations in our DFT code, of a guest on the host's site, 4 runs (100 atoms): 158 to 265 s each on 8 vCPUs (AMD EPYC 9755, Intel Xeon 6975P-C).", "r²SCAN relaxation of an element's crystal in our DFT code, 3 runs (1 to 2 atoms): 7 to 12 s each on 8 vCPUs (AMD EPYC).", "PBEsol relaxation of an element's crystal in our DFT code, 3 runs (1 to 2 atoms): 6 to 8 s each on 8 vCPUs (AMD EPYC).", "RPBE relaxation of an element's crystal in our DFT code, 3 runs (1 to 2 atoms): 7 to 9 s each on 8 vCPUs (AMD EPYC)."]}